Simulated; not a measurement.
{"formula": "GdFe3(BO3)4", "space_group": "R32", "property": "the elastic constants, and the bulk, shear and Young's moduli", "method": {"name": "small strains, starting from the crystal as relaxed in RPBE", "program": "our DFT code", "run_in": "RPBE", "as_run": ["Our DFT code strained the relaxed crystal, in RPBE."], "by_quantity": ["bulk modulus: RPBE, Hill's mean"], "in_general": "The cell is strained slightly along each independent direction, its atoms are relaxed, and the elastic constants are read from the stresses, in the ground state's own method and magnetic order. The moduli are Hill's means for a dense polycrystal at 0 K. They say how a perfect crystal gives at first, and nothing of when it yields or breaks. Our DFT code, VASP or ABINIT gives the forces and stresses, and our own scripts fit the constants to them. Outside our DFT code they also relax the atoms, and they correct VASP's stress for its cutoff."}, "notes": ["Our DFT code strained the relaxed crystal, in RPBE."], "structure": {"cell": {"a": 9.712, "c": 7.814}, "sites": [["Gd", "3a", 0, 0, 0], ["Fe", "9d", 0.5476, 0, 0], ["B", "3b", 0, 0, 0.5], ["B", "9e", 0.45, 0, 0.5], ["O", "9e", 0.5931, 0, 0.5], ["O", "9e", 0.8565, 0, 0.5], ["O", "18f", 0.0223, 0.2101, 0.1824]], "relaxed_in": "RPBE", "starting_structure": "a measured one from the Crystallography Open Database"}, "values": {"bulk_modulus_in_GPa": 142, "shear_modulus_in_GPa": 48, "Young's_modulus_in_GPa": 130}, "notes_on_the_results": {"notes": ["Elastic constants in GPa (atoms relaxed under strains of about 1%, x along a and y in the plane of a and b): C₁₁ = 267, C₁₂ = 151, C₁₃ = 81.5, C₃₃ = 175, C₄₄ = 37.2, C₁₄ = 15.0.", "A polycrystal, by Hill's mean: bulk modulus 142 GPa, shear modulus 48.4 GPa, Young's modulus 130 GPa, Poisson's ratio 0.35."]}, "run_times": {"this_calculation": ["Our DFT code, RPBE relaxation in a fixed cell for the elastic constants, 5 runs (40 atoms, 50 k-points, spin-polarised): from 19 s (2 steps) to 2.1 min (5 steps) on 16 vCPUs, summing to 5.2 min."]}}